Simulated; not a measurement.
{"formula": "Na", "space_group": "Im-3m", "property": "relaxed structure and ground state", "method": {"name": "PBE0", "program": "dft", "in_general": "The crystal is relaxed with density functional theory in a plane-wave PAW code, using PBE0, a hybrid functional with a quarter of exact exchange, with spin. DFT starts from a learned potential's guess (PET-MAD or PET-OMat) where that lies near the starting structure, and from the starting structure too where the guess goes far. A few collinear magnetic orders are tried wherever a moment survives, and the relaxation keeps the starting symmetry unless such an order lowers it. All this is at 0 K, for perfectly ordered crystals, without zero-point energy, spin–orbit coupling, a Hubbard U or long-range dispersion forces. Here r²SCAN relaxes each crystal first and searches its magnetic orders. PBE0 then relaxes it again on a coarser k-mesh, and its energy is corrected to the usual mesh by the change that r²SCAN shows between the two. In HSE06, where we tested it, that leaves an error of about 2 meV per atom in an insulator, and up to 20 in a metal. Where both functionals give a crystal no moments and a gap of over 0.15 eV, and r²SCAN shows that the coarser mesh displaces its structure, that is corrected in the same way."}, "notes": ["PBE0 began from r²SCAN's result, and ran on a coarser k-mesh. Its energy is corrected to the usual mesh by the change that r²SCAN shows between the two, which in a metal leaves it uncertain by 5 to 20 meV per atom."], "structure": {"cell": {"a": 4.224}, "sites": [["Na", "2a", 0, 0, 0]], "relaxed_in": "PBE0", "starting_structure": "a measured one from the Crystallography Open Database", "before_relaxation": {"space_group": "Im-3m", "cell": {"a": 4.235}, "sites": [["Na", "2a", 0, 0, 0]]}}, "values": {"volume_Å3_per_atom": 37.67, "density_g_per_cm3": 1.01, "formation_energy_eV_per_atom": 0.0, "band_gap_eV": 0.0, "magnetic_order": "none"}, "measured": ["Measured at 78 K: a = 4.235 Å (Barrett, Acta Crystallographica, 1956; COD 9011002). The relaxed volume is 0.8% smaller."], "notes_on_the_results": {"notes": ["Relaxed Na: space group Im-3m, 1 atom in the primitive cell, 37.67 Å³ per atom, 1.01 g/cm³", "Neighbours: Na has 8 Na at 3.66 Å [cube].", "Formation energy: 0.000 eV per atom, from bcc Na (space group Im-3m).", "Magnetism: no moments.", "r²SCAN had relaxed the crystal to 37.67 Å³ per atom.", "Band gap (PBE0): none, so it is a metal."]}, "run_times": {"this_calculation": ["r²SCAN single point, 3 runs (1 atom): from 4 s (6×6×6 k-mesh, spin-polarised) to 5 s (18×18×18 k-mesh) on 4 vCPUs (AMD EPYC), summing to 13 s.", "r²SCAN relaxation, 3 runs (1 atom): from 5 s to 7 s (both of those: 14×14×14 k-mesh, spin-polarised, 4 steps) on 4 vCPUs (AMD EPYC), summing to 17 s.", "PBE0 relaxation (1 atom, 11×11×11 k-mesh, 2 steps): 16 s on 16 vCPUs (Intel Xeon).", "Together these used 6.3 vCPU-minutes."]}}